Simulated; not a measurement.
{"subject": "Segregation of Ru in place of Cu to the coincidence interface of Al-terminated θ-CuAl2(001) with O-terminated α-quartz SiO2(0001)", "series": ["Guests in place of Cu at the coincidence interface of Al-terminated θ-CuAl2(001) with O-terminated α-quartz SiO2(0001), in which the guest changes", "Ru in place of Cu at the interfaces of CuAl2 (θ phase), in which the other material or the faces that meet changes"], "method": "Plane-wave PAW r²SCAN, at a cutoff of 540 eV, with no spin–orbit coupling, zero-point energy or entropy. The periodic cell has 175 sites and one guest for every 1.08 nm² of the interface, 8.5 Å from its images. Its size is fixed, and its second interface, whose atoms are held, is 12.2 Å away across the CuAl2. The learned potential PET-MAD proposed forms at the interface from 35 starts. r²SCAN relaxed 6 of those forms, mostly the likeliest to be lowest. The perfect crystal, in a cell of 96 sites, was searched likewise. Throughout, the perfect crystal included, the guest replaces one Cu atom. It may prefer another sort of site, which isn't compared here. A guest beside a vacancy wasn't tried, and a large one may lie lower there. Nor was it tried on the sites of the SiO2 or inside that, where it may lie lower. Relaxations ran to 0.015 eV/Å, looser than the program's default, on 4 k-points with a Gaussian smearing of 0.25 eV. Each energy is a single point on 22 k-points, at a smearing of 0.15 eV, with a search for lower electronic states, extrapolated to no smearing. In those the program solves a few k-points and interpolates to the rest, which isn't its default, and the search's trials take a coarser mesh. The other cells' meshes are about as dense. The other methods are such single points on r²SCAN's lowest structures, scaled to their own volume of CuAl2: PBEsol (510 eV, lengths × 1.0011) and RPBE (510 eV, lengths × 1.0199). Neighbours are an element's atoms up to 1.25 times as far as its nearest. A Bader charge is left out where the program warned that the basins are ill-defined. A segregation energy is a form's energy less that of the guest's lowest form in the perfect crystal, so a negative one means that the interface binds it. Whether the guest would dissolve or precipitate isn't tested.", "known_errors": "In our tests on 6 cases at interfaces, twice the area moved the lowest segregation energy by 0.04 eV on average (8% of the mean size, and at most 0.11 eV), and the change in the work of separation by 0.07 eV on average (8% of the mean size, and at most 0.18 eV). Harder searches on other potentials found a form over 0.05 eV lower, in the bulk or at the interface, in none of 20 random cases, and on the faces in 4 of 20. None of those tests had a compound wire or SiO2. ", "lab_check": "Too few measurements could be compared to pass or fail our segregation energies at interfaces. Against the only one, a loosely measured enthalpy at Al's interface with Al₂O₃, r²SCAN bound the guest too weakly, by 57% of the measured size.", "clean_interface": {"method": "r²SCAN", "surface_cells_of_wire_and_partner": [3, 5], "angle_between_their_shortest_lattice_vectors_deg": 15.0, "wire_strain_percent": 0, "partner_principal_strains_percent": [3.5, -0.4], "wire_thickness_A": 12.2, "partner_thickness_A": 10.4, "wire_atoms_in_a_full_layer": 18, "wire_atoms_added_at_the_interface": 0, "wires_outer_layers": [{"atoms": 18, "spacing_from_the_partners_first_layer_A": 1.9}], "pairs_across_the_interface": {"Al-O": {"shortest_A": 1.76, "within_2.24_A": {"pairs_per_nm2": 16.7, "mean_A": 1.89}}, "Al-Si": {"shortest_A": 2.87}, "Cu-O": {"shortest_A": 3.07}, "Cu-Si": {"shortest_A": 4.09}}, "work_of_separation_J_m2": 5.77, "work_of_adhesion_against_a_perfect_face_J_m2": 5.77, "work_of_parting_one_layer_within_the_wire_J_m2": 2.42, "bonds_that_the_partners_bare_face_formed_A": {"O-O": [1.45, 1.6, 1.61, 1.61]}, "partner": "Every layer of it has distorted, by 0.38 to 1.07 Å.", "found_by": "learned potentials' searches over translations and the number of the wire's formula units, with the lowest forms relaxed in r²SCAN. The orientation and termination were chosen, and the interface was kept sharp."}, "in_the_perfect_crystal": [{"form": "in place of Cu", "r²SCAN": {"site_without_the_guest": {"neighbours": "2 Cu at a mean 2.40 Å and 8 Al at a mean 2.56 Å", "Voronoi_volume_A3": 12.1}, "guest_to_neighbours_A": {"Cu": [2.49, 2.49], "Al": [2.53, 2.53, 2.54, 2.54, 2.54, 2.54, 2.54, 2.54]}, "guest_Voronoi_volume_A3": 12.1, "largest_move_of_the_host_A": 0.09, "guest_Bader_charge_e": -4.13}}], "at_the_interface": [{"form": "in place of Cu, 1.9 Å from the plane", "such_places_per_nm2": 0.93, "r²SCAN": {"site_without_the_guest": {"neighbours": "7 Al at a mean 2.59 Å and 1 Cu at a mean 2.58 Å", "Voronoi_volume_A3": 15.6}, "guest_to_neighbours_A": {"Al": [2.44, 2.51, 2.53, 2.58, 2.6, 2.62, 2.63, 2.71], "Cu": [2.7]}, "guest_Voronoi_volume_A3": 14.4, "largest_move_of_the_host_A": 0.64, "guest_Bader_charge_e": -3.91, "segregation_energy_eV": -0.79}}, {"form": "in place of Cu, 1.9 Å from the plane (the roomiest site)", "such_places_per_nm2": 0.93, "r²SCAN": {"site_without_the_guest": {"neighbours": "8 Al at a mean 2.65 Å, 1 Cu at a mean 2.55 Å and 3 O at a mean 3.52 Å", "Voronoi_volume_A3": 15.7}, "guest_to_neighbours_A": {"Al": [2.45, 2.54, 2.56, 2.58, 2.59, 2.59, 2.6, 2.62], "Cu": [2.61], "O": [3.34, 3.72, 3.83, 3.97, 4.09]}, "guest_Voronoi_volume_A3": 14.3, "largest_move_of_the_host_A": 0.59, "segregation_energy_eV": -0.72}}, {"form": "in place of Cu, 2.2 Å from the plane", "such_places_per_nm2": 0.93, "r²SCAN": {"site_without_the_guest": {"neighbours": "8 Al at a mean 2.51 Å, 1 Cu at a mean 2.43 Å and 3 O at a mean 3.39 Å", "Voronoi_volume_A3": 12.6}, "guest_to_neighbours_A": {"Al": [2.42, 2.43, 2.44, 2.47, 2.48, 2.55, 2.6, 2.62], "Cu": [2.54], "O": [3.31, 3.31, 3.88, 4.08]}, "guest_Voronoi_volume_A3": 12.5, "largest_move_of_the_host_A": 0.19, "segregation_energy_eV": -0.58}}, {"form": "in place of Cu, 2.1 Å from the plane", "such_places_per_nm2": 0.93, "r²SCAN": {"site_without_the_guest": {"neighbours": "7 Al at a mean 2.58 Å, 1 Cu at a mean 2.49 Å and 4 O at a mean 3.64 Å", "Voronoi_volume_A3": 15.2}, "guest_to_neighbours_A": {"Al": [2.41, 2.43, 2.53, 2.54, 2.63, 2.63, 2.68, 2.83], "Cu": [2.63]}, "guest_Voronoi_volume_A3": 14.3, "largest_move_of_the_host_A": 0.43, "guest_Bader_charge_e": -3.7, "segregation_energy_eV": -0.46}}, {"form": "in place of Cu, 2.3 Å from the plane", "such_places_per_nm2": 0.93, "r²SCAN": {"site_without_the_guest": {"neighbours": "1 Cu at a mean 2.37 Å, 7 Al at a mean 2.46 Å and 3 O at a mean 3.41 Å", "Voronoi_volume_A3": 12.9}, "guest_to_neighbours_A": {"Al": [2.39, 2.43, 2.45, 2.46, 2.46, 2.5, 2.52], "Cu": [2.51]}, "guest_Voronoi_volume_A3": 13.0, "largest_move_of_the_host_A": 0.62, "segregation_energy_eV": 0.13}}, {"form": "in place of Cu, 2.4 Å from the plane (the tightest site)", "such_places_per_nm2": 0.93, "r²SCAN": {"site_without_the_guest": {"neighbours": "1 Cu at a mean 2.30 Å, 8 Al at a mean 2.48 Å and 2 O at a mean 3.10 Å", "Voronoi_volume_A3": 11.6}, "guest_to_neighbours_A": {"Al": [2.35, 2.36, 2.45, 2.48, 2.5, 2.51, 2.51, 2.64], "Cu": [2.41], "O": [3.18, 3.25]}, "guest_Voronoi_volume_A3": 11.9, "largest_move_of_the_host_A": 0.12, "segregation_energy_eV": 0.22}}], "lowest_form": {"segregation_energy_eV": {"r²SCAN": -0.79, "PBEsol": -0.73, "RPBE": -0.6}, "agreement": "The methods agree on the sign. In r²SCAN, PBEsol and RPBE the interface binds the guest. They span 0.19 eV, or 24% of the largest."}, "cohesion": {"method": "The cell is parted between its two materials by 13 Å of vacuum, with a dipole correction, and relaxed. The change in the work of separation is the guest's energy on the faces less that in its lowest form at the interface (Rice and Wang's measure), so a positive one strengthens it and a negative one embrittles it. This is ideal brittle parting, with no plasticity, and it matters only as far as the guest gathers there. r²SCAN relaxed 1 of the potential's forms on the faces. The two materials stay joined at the cell's second interface.", "lab_check": "This sort missed its lab check, of the sign of a guest's effect on adhesion. With the guest in the lowest form that counted on either face, r²SCAN (in some cases r²SCAN+rVV10) had the right sign in 12 of 13 cases where it lowers a measured adhesion, and in 6 of 11 where it raises one (3 of 11 before we found values on oxides' faces unsound, and stopped counting them). With the guest kept on the wire's face those were 9 of 13 and 9 of 11. Most of the measurements are loose, and a bare face can be far more reactive than a real one.", "doubts": ["The bare oxygen-rich face is far more reactive than a real one, and the lowest way of pairing its oxygens wasn't searched for.", "Some of these results are doubtful; see the notes after them."], "with_the_guest_on_the_face_of_the_wire": {"form": "in place of Cu, 0.9 Å beneath the outermost plane of the face of CuAl2", "r²SCAN": {"site_without_the_guest": {"neighbours": "1 Cu at a mean 2.47 Å and 8 Al at a mean 2.55 Å", "Voronoi_volume_A3": 14.1}, "guest_to_neighbours_A": {"Al": [2.47, 2.47, 2.48, 2.48, 2.59, 2.59, 2.6, 2.6], "Cu": [2.56]}, "guest_Voronoi_volume_A3": 14.2, "largest_move_of_the_host_A": 0.32, "guest_Bader_charge_e": -4.27, "change_in_work_function_eV": 0.05, "segregation_energy_eV": -0.43}, "change_in_work_of_separation_eV_per_guest": {"r²SCAN": 0.36, "PBEsol": 0.34, "RPBE": 0.23}, "at_this_coverage": {"r²SCAN": {"J_m2": 0.05, "percent_of_the_clean_work": 0.9}}, "agreement": "The methods agree on the sign. In r²SCAN, PBEsol and RPBE it raises the work of this parting, which may not be the easiest. They span 0.13 eV, or 36% of the largest."}, "with_the_guest_on_the_face_of_the_other_material": "No value is given. That parting may be the easier one.", "notes_on_the_results": {"doubts": ["In r²SCAN, PBEsol and RPBE, on the faces, the cell without the guest is magnetic, and the guest can change its moments.", "The clean CuAl2 parts more easily within itself, so this isn't where the joint would break, and its own atoms may also gain by staying on the other face.", "So its faces are metastable, and the value of a guest that disturbs them is unsure by up to about 2.6 eV."]}}, "structure": {"about": "The lowest form at the interface, relaxed in r²SCAN, in Å, from the guest outwards. The interface is normal to z.", "cell": [[6.001, 6.001, 0.0], [-12.001, 6.001, 0.0], [0.117, 0.661, 22.618]], "atoms": "Ru 0.00 0.00 0.00; Al 1.72 1.39 1.03; Al -1.93 -1.34 0.90; Al -1.54 1.35 1.50; Al 1.82 -0.99 -1.54; Al -2.04 1.05 -1.24; Al 0.81 2.01 -1.48; Al 1.77 -1.48 1.25; Cu -0.18 0.02 -2.69; Al -1.08 -1.95 -1.55; O -1.52 -2.77 2.17; O 1.03 -2.88 2.32; O 1.42 2.97 2.19; O -1.09 3.02 2.30; O -0.37 -1.07 3.80; O -2.45 0.96 3.00; Cu 2.73 -3.08 -0.43; Si -0.30 -2.58 3.23; Al -4.07 0.72 0.65; Cu 2.94 2.96 -0.56; Al 3.81 0.97 -1.72; O 0.36 1.47 4.01; Al 0.79 -3.92 -1.73; O 3.34 -1.58 2.34; Si 0.22 2.90 3.28; Al 1.88 0.90 -3.88; Al -1.28 3.93 -1.56; Al -4.01 -0.84 -1.77; Al -1.20 2.02 -3.80; Al 0.80 -1.99 -3.98; Cu -3.36 3.09 -0.02; Al -2.24 -0.92 -3.95; Al 1.37 -4.32 1.13; Al 4.31 1.74 0.97; Al -1.64 4.38 1.15; Si 0.05 0.10 4.82; Al -4.54 -1.84 0.76; Cu 2.84 -2.99 -2.81; Cu -3.30 2.93 -2.55; Cu -0.23 -0.01 -5.11; Cu -3.18 -2.98 -2.85; Al 4.72 -1.87 -1.46; Al 4.47 -2.60 1.15; Si -3.91 1.19 3.57; Al 3.77 -0.96 -3.99; O -4.97 0.97 2.34; Al 0.73 3.92 -3.92; Al -1.13 -3.90 -4.00; O 1.41 -0.41 5.54; O -0.32 -3.60 4.47; Si 4.56 -1.22 3.37; Al -4.24 0.95 -3.94; Cu 5.85 0.30 -0.26; Al -5.40 2.01 -1.41; O 4.35 0.25 4.02; O 0.21 4.12 4.31; O -1.10 0.41 5.90; Cu -6.11 -0.31 -0.34; O -4.22 0.17 4.78; O 5.78 -1.52 2.33; Cu 5.83 0.01 -2.75; Al 0.91 1.87 -6.12; O -4.21 2.68 4.14; Al 3.84 -5.08 -1.50; Cu 2.81 -2.96 -5.20; Cu -3.22 2.97 -4.99; Al 1.86 -5.04 -3.97; Al -1.30 -1.92 -6.35; Al -2.29 5.05 -3.89; Al -2.23 0.99 -6.32; Cu -3.17 -2.98 -5.21; Cu -6.22 -0.05 -2.76; Al 1.67 -1.04 -6.58; Al -6.62 1.09 1.55; O -2.31 2.79 5.94; O 4.74 -2.28 4.58; O 3.36 -4.48 4.16; Si 1.89 -1.50 6.64; O 2.63 -2.78 6.00; Al -1.12 3.79 -6.03; Si -1.79 1.54 6.83; Si 4.92 1.19 5.22; Si -3.52 3.62 5.24; Al 0.72 -3.85 -6.19; O -3.03 4.95 4.47; Al 7.18 -1.17 1.24; Al 3.69 1.00 -6.32; Al 4.84 -4.00 -3.96; O -3.84 -2.11 6.00; Si -4.94 -1.09 5.44; Si 3.91 -3.47 5.30; O 3.77 1.81 6.17; Al -4.16 -0.97 -6.15; O 0.60 -2.16 7.35; Cu -0.30 0.06 -7.68; Cu 5.75 0.03 -5.18; Al 6.67 -2.09 -3.80; Al 7.80 -0.91 -1.48; O -7.62 -0.23 2.43; O -0.70 2.12 7.86; Si 2.99 2.95 7.02; O 2.89 -0.70 7.62; Cu -6.27 0.00 -5.29; O 7.86 0.29 2.34; O -3.00 0.78 7.61; Al 4.76 -1.91 -6.47; O -1.97 -2.12 7.83; Al -5.34 2.15 -6.21; O 5.97 0.31 6.06; O 1.92 2.27 8.04; Cu 0.15 -2.56 -8.20; Al -0.27 2.56 -8.20; Cu 1.89 1.12 -8.37; Cu -3.25 2.99 -7.48; Cu 2.76 -3.09 -7.70; Si -0.50 -2.04 8.51; O -4.58 4.08 6.36; Al 3.65 -5.05 -6.29; O -5.96 -0.60 6.58; Si 0.52 2.55 8.79; O -0.18 -0.63 9.24; Al -3.99 0.27 -8.43; Al 3.70 -0.52 -8.62; Cu -2.08 1.42 -9.08; Si -8.88 0.13 3.40; Cu -1.92 -3.73 -8.57; Al -1.66 -1.18 -9.36; Cu 5.83 0.35 -7.64; Si 4.09 -0.98 8.67; O 5.38 -1.55 7.86; Si 6.58 -0.77 7.10; O -7.17 1.74 6.34; Si -3.95 1.12 8.88; Al 7.73 -1.07 -6.09; Si -6.61 0.64 7.40; O -5.47 1.32 8.33; Cu -5.98 -1.01 -8.02; O -0.37 -3.24 9.56; Al 1.74 -1.87 -9.80; O 0.40 4.07 9.29; Al -4.04 -2.47 -9.17; O -3.25 2.42 9.52; O 0.48 1.70 10.22; O 4.63 0.36 9.35; O 3.48 -2.01 9.73; Si 0.04 0.13 10.64; O -3.98 -0.06 10.00; Al 0.58 -4.44 -9.79; Al -4.87 2.85 -9.24; Al 4.51 -3.03 -9.39; Al -1.48 4.29 -9.98; O 7.55 0.08 8.07; Al 1.85 1.24 -10.87; O -1.32 -0.74 -11.04; O 1.33 -0.69 -11.12; O 2.74 -4.50 9.93; Cu 5.90 -1.04 -9.62; O -7.83 0.06 8.28; O -2.10 2.84 -10.88; O 1.50 3.17 -10.97; O 1.74 -3.42 -10.91; Si 4.86 1.59 10.38; O 3.43 2.05 10.87; Cu -5.87 0.66 -10.02; Si 3.15 -3.20 10.76; Cu -7.85 0.58 -8.62; O -3.40 4.93 10.14; Si -5.06 -1.11 10.59; Si -3.30 3.44 10.78; Al 8.14 -0.65 -8.62; O -4.69 2.34 -10.95; O 4.28 -4.03 -10.87; O 5.77 0.57 -11.04; Si 8.78 0.13 9.10; O -6.38 -1.01 -11.27"}, "run_times": ["relaxations with the learned potential PET-MAD, which propose the guest's sites, 3 runs (96 to 175 atoms): 125 to 383 s each on 16 vCPUs (AMD EPYC, Intel Xeon).", "r²SCAN relaxation, 6 runs (96 to 175 atoms): 90 to 1,354 s each on 8 vCPUs (AMD EPYC, Intel Xeon).", "r²SCAN single point, with a search for lower electronic states, in the DFT code (96 atoms): 303 s on 8 vCPUs (AMD EPYC).", "r²SCAN single point, with a search for lower electronic states, in the DFT code (96 atoms): 134 s on 16 vCPUs (AMD EPYC).", "PBEsol stresses of the perfect crystal, for its lattice, in the DFT code (6 atoms): 51 s on 16 vCPUs (AMD EPYC).", "PBEsol single point, with a search for lower electronic states, in the DFT code, 2 runs (96 atoms): 140 to 322 s each on 8 vCPUs (AMD EPYC, AMD EPYC 9845).", "RPBE stresses of the perfect crystal, for its lattice, in the DFT code (6 atoms): 49 s on 16 vCPUs (AMD EPYC).", "RPBE single point, with a search for lower electronic states, in the DFT code, 2 runs (96 atoms): 136 to 680 s each on 8 vCPUs (AMD EPYC, Intel Xeon).", "r²SCAN relaxation, 8 runs (175 atoms): 231 to 2,322 s each on 16 vCPUs (AMD EPYC, Intel Xeon, Intel Xeon 6975P-C).", "r²SCAN single point, with a search for lower electronic states, in the DFT code, 3 runs (175 atoms): 40 to 106 s each on one H100.", "r²SCAN single point, with a search for lower electronic states, in the DFT code, 6 runs (175 atoms): 220 to 448 s each on 32 vCPUs (AMD EPYC, Intel Xeon).", "PBEsol single point, with a search for lower electronic states, in the DFT code (175 atoms): 469 s on 16 vCPUs (Intel Xeon).", "PBEsol single point, with a search for lower electronic states, in the DFT code, 2 runs (175 atoms): 20 to 58 s each on one H200.", "RPBE single point, with a search for lower electronic states, in the DFT code (175 atoms): 294 s on 16 vCPUs (AMD EPYC).", "RPBE single point, with a search for lower electronic states, in the DFT code, 2 runs (175 atoms): 30 to 61 s each on one H100.", "r²SCAN relaxation (175 atoms): 36 s on one H200.", "PBEsol single point, with a search for lower electronic states, in the DFT code (175 atoms): 59 s on one H100.", "RPBE single point, with a search for lower electronic states, in the DFT code (175 atoms): 57 s on one H200."]}